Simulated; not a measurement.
{"series": "on α-cristobalite SiO₂(101) with 4.9 single silanols per nm²: first MgCp₂ binds at O–H and loses Cp as CpH; and in this step HY replaces the grafted group's Cp with Y, releasing CpH", "what_changes": "the molecule HY", "about": "These values are gathered from the members' own records, and the series may have further members that aren't given here. A pair of members is compared in the methods that have both. The methods disagree on it if two put it in opposite orders, each by more than any stated margin, and it's otherwise too close to tell if one is within that margin. Signs are counted likewise. A percentage is null where the mean size is within the margin. Agreement between methods doesn't show that they're right.", "quantities": [{"quantity": "the barrier from the lowest earlier minimum on the surface to the saddle, in eV", "methods_and_checks": [{"for": ["H₂O"], "about": "Plane-wave PAW DFT on slabs in the DFT code, with no zero-point terms. A learned potential proposed the structures, r²SCAN+rVV10 converged them, and any other method is a single point on those. This sort of step missed our check against measurements. Against 4 measured apparent activation energies, of silanes with silica's OH and of water with Al–CH₃, with zero-point terms added, r²SCAN+rVV10 was off by 0.27 eV on average (31% of their mean size), and too low in 2. On the same structures the error was 0.26 eV (30%) in HSE06-D3(BJ), 0.28 eV (33%) in rev-vdW-DF2, 0.48 eV (56%) in RPBE. Of 5 differences over 0.3 eV between those cases, r²SCAN+rVV10 had the right sign in 3, and was off by 0.45 eV (55%) on average. One reference was measured in supercritical CO₂, and one is our slope through two measured rates. No barrier of a metal precursor, or on a nitride, was checked. As a rough test of energies, one molecule's ligand exchanges in r²SCAN+rVV10 released this share of a whole cycle's measured heat, which includes the film's condensation: 72% for Al₂O₃. RPBE has no dispersion term, so can put a state that dispersion binds, as it does a large adsorbed molecule, far too high. The methods' agreement is therefore also counted without it. A value “on a cluster” is a hybrid's on the slab, corrected to the named method on a cluster that is cut from it, and so isn't independent of that hybrid's."}, {"for": ["NH₃"], "about": "Plane-wave PAW DFT on slabs in the DFT code, with no zero-point terms. A learned potential proposed the structures, r²SCAN+rVV10 converged them, and any other method is a single point on those. This sort of step missed our check against measurements. Against 4 measured apparent activation energies, of silanes with silica's OH and of water with Al–CH₃, with zero-point terms added, r²SCAN+rVV10 was off by 0.27 eV on average (31% of their mean size), and too low in 2. On the same structures the error was 0.26 eV (30%) in HSE06-D3(BJ), 0.28 eV (33%) in rev-vdW-DF2, 0.48 eV (56%) in RPBE. Of 5 differences over 0.3 eV between those cases, r²SCAN+rVV10 had the right sign in 3, and was off by 0.45 eV (55%) on average. One reference was measured in supercritical CO₂, and one is our slope through two measured rates. No barrier of a metal precursor, or on a nitride, was checked. As a rough test of energies, one molecule's ligand exchanges in r²SCAN+rVV10 released this share of a whole cycle's measured heat, which includes the film's condensation: 72% for Al₂O₃. RPBE has no dispersion term, so can put a state that dispersion binds, as it does a large adsorbed molecule, far too high. The methods' agreement is therefore also counted without it."}], "members": [{"member": "H₂O", "note": "Its own record lists a doubt.", "r²SCAN+rVV10": 0.69, "CCSD(T) on a cluster": 0.87, "HSE06-D3(BJ)": 0.73, "rev-vdW-DF2": 0.55, "RPBE": 0.46, "ωB97M-V": 0.87}, {"member": "NH₃", "note": "Its own record lists a doubt.", "r²SCAN+rVV10": 1.42, "HSE06-D3(BJ)": 1.45, "rev-vdW-DF2": 1.28, "RPBE": 1.21, "ωB97M-V": 1.66}], "agreement": {"margin": 0.03, "all methods but CCSD(T) on a cluster and RPBE": {"on_each_member's_sign": {"agree": 2, "disagree": 0}, "on_each_pair's_order": {"agree": 1, "disagree": 0}}, "all methods": {"on_each_member's_sign": {"agree": 2, "disagree": 0}, "on_each_pair's_order": {"agree": 1, "disagree": 0}}, "HSE06-D3(BJ) against r²SCAN+rVV10": {"on_each_member's_sign": {"agree": 2, "disagree": 0}, "on_each_pair's_order": {"agree": 1, "disagree": 0}, "mean_difference": 0.035, "mean_absolute_difference_as_percent_of_the_mean_size": 3.3, "mean_absolute_difference_in_changes_between_members_as_percent_of_their_mean_size": 1.4}, "rev-vdW-DF2 against r²SCAN+rVV10": {"on_each_member's_sign": {"agree": 2, "disagree": 0}, "on_each_pair's_order": {"agree": 1, "disagree": 0}, "mean_difference": -0.14, "mean_absolute_difference_as_percent_of_the_mean_size": 13.3, "mean_absolute_difference_in_changes_between_members_as_percent_of_their_mean_size": 0.0}, "ωB97M-V against r²SCAN+rVV10": {"on_each_member's_sign": {"agree": 2, "disagree": 0}, "on_each_pair's_order": {"agree": 1, "disagree": 0}, "mean_difference": 0.21, "mean_absolute_difference_as_percent_of_the_mean_size": 19.9, "mean_absolute_difference_in_changes_between_members_as_percent_of_their_mean_size": 8.2}, "RPBE against r²SCAN+rVV10": {"on_each_member's_sign": {"agree": 2, "disagree": 0}, "on_each_pair's_order": {"agree": 1, "disagree": 0}, "mean_difference": -0.22, "mean_absolute_difference_as_percent_of_the_mean_size": 20.9, "mean_absolute_difference_in_changes_between_members_as_percent_of_their_mean_size": 2.7}}}, {"quantity": "the largest rise on the whole way from the reactants to the products, any desorption included, in eV", "methods_and_checks": [{"for": ["H₂O"], "about": "Plane-wave PAW DFT on slabs in the DFT code, with no zero-point terms. A learned potential proposed the structures, r²SCAN+rVV10 converged them, and any other method is a single point on those. This sort of step missed our check against measurements. Against 4 measured apparent activation energies, of silanes with silica's OH and of water with Al–CH₃, with zero-point terms added, r²SCAN+rVV10 was off by 0.27 eV on average (31% of their mean size), and too low in 2. On the same structures the error was 0.26 eV (30%) in HSE06-D3(BJ), 0.28 eV (33%) in rev-vdW-DF2, 0.48 eV (56%) in RPBE. Of 5 differences over 0.3 eV between those cases, r²SCAN+rVV10 had the right sign in 3, and was off by 0.45 eV (55%) on average. One reference was measured in supercritical CO₂, and one is our slope through two measured rates. No barrier of a metal precursor, or on a nitride, was checked. As a rough test of energies, one molecule's ligand exchanges in r²SCAN+rVV10 released this share of a whole cycle's measured heat, which includes the film's condensation: 72% for Al₂O₃. RPBE has no dispersion term, so can put a state that dispersion binds, as it does a large adsorbed molecule, far too high. The methods' agreement is therefore also counted without it. A value “on a cluster” is a hybrid's on the slab, corrected to the named method on a cluster that is cut from it, and so isn't independent of that hybrid's."}, {"for": ["NH₃"], "about": "Plane-wave PAW DFT on slabs in the DFT code, with no zero-point terms. A learned potential proposed the structures, r²SCAN+rVV10 converged them, and any other method is a single point on those. This sort of step missed our check against measurements. Against 4 measured apparent activation energies, of silanes with silica's OH and of water with Al–CH₃, with zero-point terms added, r²SCAN+rVV10 was off by 0.27 eV on average (31% of their mean size), and too low in 2. On the same structures the error was 0.26 eV (30%) in HSE06-D3(BJ), 0.28 eV (33%) in rev-vdW-DF2, 0.48 eV (56%) in RPBE. Of 5 differences over 0.3 eV between those cases, r²SCAN+rVV10 had the right sign in 3, and was off by 0.45 eV (55%) on average. One reference was measured in supercritical CO₂, and one is our slope through two measured rates. No barrier of a metal precursor, or on a nitride, was checked. As a rough test of energies, one molecule's ligand exchanges in r²SCAN+rVV10 released this share of a whole cycle's measured heat, which includes the film's condensation: 72% for Al₂O₃. RPBE has no dispersion term, so can put a state that dispersion binds, as it does a large adsorbed molecule, far too high. The methods' agreement is therefore also counted without it."}], "members": [{"member": "H₂O", "note": "Its own record lists a doubt.", "r²SCAN+rVV10": 0.98, "CCSD(T) on a cluster": 0.87, "HSE06-D3(BJ)": 0.93, "rev-vdW-DF2": 0.72, "RPBE": 0.46, "ωB97M-V": 0.92}, {"member": "NH₃", "note": "Its own record lists a doubt.", "r²SCAN+rVV10": 1.42, "HSE06-D3(BJ)": 1.45, "rev-vdW-DF2": 1.28, "RPBE": 1.21, "ωB97M-V": 1.66}], "agreement": {"margin": 0.03, "all methods but CCSD(T) on a cluster and RPBE": {"on_each_member's_sign": {"agree": 2, "disagree": 0}, "on_each_pair's_order": {"agree": 1, "disagree": 0}}, "all methods": {"on_each_member's_sign": {"agree": 2, "disagree": 0}, "on_each_pair's_order": {"agree": 1, "disagree": 0}}, "HSE06-D3(BJ) against r²SCAN+rVV10": {"on_each_member's_sign": {"agree": 2, "disagree": 0}, "on_each_pair's_order": {"agree": 1, "disagree": 0}, "mean_difference": -0.01, "mean_absolute_difference_as_percent_of_the_mean_size": 3.3, "mean_absolute_difference_in_changes_between_members_as_percent_of_their_mean_size": 18.2}, "rev-vdW-DF2 against r²SCAN+rVV10": {"on_each_member's_sign": {"agree": 2, "disagree": 0}, "on_each_pair's_order": {"agree": 1, "disagree": 0}, "mean_difference": -0.2, "mean_absolute_difference_as_percent_of_the_mean_size": 16.7, "mean_absolute_difference_in_changes_between_members_as_percent_of_their_mean_size": 27.3}, "ωB97M-V against r²SCAN+rVV10": {"on_each_member's_sign": {"agree": 2, "disagree": 0}, "on_each_pair's_order": {"agree": 1, "disagree": 0}, "mean_difference": 0.09, "mean_absolute_difference_as_percent_of_the_mean_size": 12.5, "mean_absolute_difference_in_changes_between_members_as_percent_of_their_mean_size": 68.2}, "RPBE against r²SCAN+rVV10": {"on_each_member's_sign": {"agree": 2, "disagree": 0}, "on_each_pair's_order": {"agree": 1, "disagree": 0}, "mean_difference": -0.365, "mean_absolute_difference_as_percent_of_the_mean_size": 30.4, "mean_absolute_difference_in_changes_between_members_as_percent_of_their_mean_size": 70.5}}}, {"quantity": "the saddle's energy from the gas, in eV", "methods_and_checks": [{"for": ["H₂O"], "about": "Plane-wave PAW DFT on slabs in the DFT code, with no zero-point terms. A learned potential proposed the structures, r²SCAN+rVV10 converged them, and any other method is a single point on those. This sort of step missed our check against measurements. Against 4 measured apparent activation energies, of silanes with silica's OH and of water with Al–CH₃, with zero-point terms added, r²SCAN+rVV10 was off by 0.27 eV on average (31% of their mean size), and too low in 2. On the same structures the error was 0.26 eV (30%) in HSE06-D3(BJ), 0.28 eV (33%) in rev-vdW-DF2, 0.48 eV (56%) in RPBE. Of 5 differences over 0.3 eV between those cases, r²SCAN+rVV10 had the right sign in 3, and was off by 0.45 eV (55%) on average. One reference was measured in supercritical CO₂, and one is our slope through two measured rates. No barrier of a metal precursor, or on a nitride, was checked. As a rough test of energies, one molecule's ligand exchanges in r²SCAN+rVV10 released this share of a whole cycle's measured heat, which includes the film's condensation: 72% for Al₂O₃. RPBE has no dispersion term, so can put a state that dispersion binds, as it does a large adsorbed molecule, far too high. The methods' agreement is therefore also counted without it. A value “on a cluster” is a hybrid's on the slab, corrected to the named method on a cluster that is cut from it, and so isn't independent of that hybrid's."}, {"for": ["NH₃"], "about": "Plane-wave PAW DFT on slabs in the DFT code, with no zero-point terms. A learned potential proposed the structures, r²SCAN+rVV10 converged them, and any other method is a single point on those. This sort of step missed our check against measurements. Against 4 measured apparent activation energies, of silanes with silica's OH and of water with Al–CH₃, with zero-point terms added, r²SCAN+rVV10 was off by 0.27 eV on average (31% of their mean size), and too low in 2. On the same structures the error was 0.26 eV (30%) in HSE06-D3(BJ), 0.28 eV (33%) in rev-vdW-DF2, 0.48 eV (56%) in RPBE. Of 5 differences over 0.3 eV between those cases, r²SCAN+rVV10 had the right sign in 3, and was off by 0.45 eV (55%) on average. One reference was measured in supercritical CO₂, and one is our slope through two measured rates. No barrier of a metal precursor, or on a nitride, was checked. As a rough test of energies, one molecule's ligand exchanges in r²SCAN+rVV10 released this share of a whole cycle's measured heat, which includes the film's condensation: 72% for Al₂O₃. RPBE has no dispersion term, so can put a state that dispersion binds, as it does a large adsorbed molecule, far too high. The methods' agreement is therefore also counted without it."}], "members": [{"member": "H₂O", "note": "Its own record lists a doubt.", "r²SCAN+rVV10": -0.37, "CCSD(T) on a cluster": -0.11, "HSE06-D3(BJ)": -0.22, "rev-vdW-DF2": -0.38, "RPBE": -0.02, "ωB97M-V": -0.12}, {"member": "NH₃", "note": "Its own record lists a doubt.", "r²SCAN+rVV10": 0.29, "HSE06-D3(BJ)": 0.37, "rev-vdW-DF2": 0.24, "RPBE": 0.6, "ωB97M-V": 0.57}], "agreement": {"margin": 0.03, "all methods but CCSD(T) on a cluster and RPBE": {"on_each_member's_sign": {"agree": 2, "disagree": 0}, "on_each_pair's_order": {"agree": 1, "disagree": 0}}, "all methods": {"on_each_member's_sign": {"agree": 1, "disagree": 0, "too_close_to_tell": 1}, "on_each_pair's_order": {"agree": 1, "disagree": 0}}, "HSE06-D3(BJ) against r²SCAN+rVV10": {"on_each_member's_sign": {"agree": 2, "disagree": 0}, "on_each_pair's_order": {"agree": 1, "disagree": 0}, "mean_difference": 0.115, "mean_absolute_difference_as_percent_of_the_mean_size": 34.8, "mean_absolute_difference_in_changes_between_members_as_percent_of_their_mean_size": 10.6}, "rev-vdW-DF2 against r²SCAN+rVV10": {"on_each_member's_sign": {"agree": 2, "disagree": 0}, "on_each_pair's_order": {"agree": 1, "disagree": 0}, "mean_difference": -0.03, "mean_absolute_difference_as_percent_of_the_mean_size": 9.1, "mean_absolute_difference_in_changes_between_members_as_percent_of_their_mean_size": 6.1}, "ωB97M-V against r²SCAN+rVV10": {"on_each_member's_sign": {"agree": 2, "disagree": 0}, "on_each_pair's_order": {"agree": 1, "disagree": 0}, "mean_difference": 0.265, "mean_absolute_difference_as_percent_of_the_mean_size": 80.3, "mean_absolute_difference_in_changes_between_members_as_percent_of_their_mean_size": 4.5}, "RPBE against r²SCAN+rVV10": {"on_each_member's_sign": {"agree": 1, "disagree": 0, "too_close_to_tell": 1}, "on_each_pair's_order": {"agree": 1, "disagree": 0}, "mean_difference": 0.33, "mean_absolute_difference_as_percent_of_the_mean_size": 100.0, "mean_absolute_difference_in_changes_between_members_as_percent_of_their_mean_size": 6.1}}}, {"quantity": "the adsorption energy, in eV", "methods_and_checks": [{"for": ["H₂O"], "about": "Plane-wave PAW DFT on slabs in the DFT code, with no zero-point terms. A learned potential proposed the structures, r²SCAN+rVV10 converged them, and any other method is a single point on those. This sort of step missed our check against measurements. Against 4 measured apparent activation energies, of silanes with silica's OH and of water with Al–CH₃, with zero-point terms added, r²SCAN+rVV10 was off by 0.27 eV on average (31% of their mean size), and too low in 2. On the same structures the error was 0.26 eV (30%) in HSE06-D3(BJ), 0.28 eV (33%) in rev-vdW-DF2, 0.48 eV (56%) in RPBE. Of 5 differences over 0.3 eV between those cases, r²SCAN+rVV10 had the right sign in 3, and was off by 0.45 eV (55%) on average. One reference was measured in supercritical CO₂, and one is our slope through two measured rates. No barrier of a metal precursor, or on a nitride, was checked. As a rough test of energies, one molecule's ligand exchanges in r²SCAN+rVV10 released this share of a whole cycle's measured heat, which includes the film's condensation: 72% for Al₂O₃. RPBE has no dispersion term, so can put a state that dispersion binds, as it does a large adsorbed molecule, far too high. The methods' agreement is therefore also counted without it. A value “on a cluster” is a hybrid's on the slab, corrected to the named method on a cluster that is cut from it, and so isn't independent of that hybrid's."}, {"for": ["NH₃"], "about": "Plane-wave PAW DFT on slabs in the DFT code, with no zero-point terms. A learned potential proposed the structures, r²SCAN+rVV10 converged them, and any other method is a single point on those. This sort of step missed our check against measurements. Against 4 measured apparent activation energies, of silanes with silica's OH and of water with Al–CH₃, with zero-point terms added, r²SCAN+rVV10 was off by 0.27 eV on average (31% of their mean size), and too low in 2. On the same structures the error was 0.26 eV (30%) in HSE06-D3(BJ), 0.28 eV (33%) in rev-vdW-DF2, 0.48 eV (56%) in RPBE. Of 5 differences over 0.3 eV between those cases, r²SCAN+rVV10 had the right sign in 3, and was off by 0.45 eV (55%) on average. One reference was measured in supercritical CO₂, and one is our slope through two measured rates. No barrier of a metal precursor, or on a nitride, was checked. As a rough test of energies, one molecule's ligand exchanges in r²SCAN+rVV10 released this share of a whole cycle's measured heat, which includes the film's condensation: 72% for Al₂O₃. RPBE has no dispersion term, so can put a state that dispersion binds, as it does a large adsorbed molecule, far too high. The methods' agreement is therefore also counted without it."}], "members": [{"member": "H₂O", "note": "Its own record lists a doubt.", "r²SCAN+rVV10": -1.06, "CCSD(T) on a cluster": -0.98, "HSE06-D3(BJ)": -0.96, "rev-vdW-DF2": -0.93, "RPBE": -0.48, "ωB97M-V": -0.99}, {"member": "NH₃", "note": "Its own record lists a doubt.", "r²SCAN+rVV10": -1.13, "HSE06-D3(BJ)": -1.08, "rev-vdW-DF2": -1.04, "RPBE": -0.61, "ωB97M-V": -1.09}], "agreement": {"margin": 0.03, "all methods but CCSD(T) on a cluster and RPBE": {"on_each_member's_sign": {"agree": 2, "disagree": 0}, "on_each_pair's_order": {"agree": 1, "disagree": 0}}, "all methods": {"on_each_member's_sign": {"agree": 2, "disagree": 0}, "on_each_pair's_order": {"agree": 1, "disagree": 0}}, "HSE06-D3(BJ) against r²SCAN+rVV10": {"on_each_member's_sign": {"agree": 2, "disagree": 0}, "on_each_pair's_order": {"agree": 1, "disagree": 0}, "mean_difference": 0.075, "mean_absolute_difference_as_percent_of_the_mean_size": 6.8, "mean_absolute_difference_in_changes_between_members_as_percent_of_their_mean_size": 71.4}, "rev-vdW-DF2 against r²SCAN+rVV10": {"on_each_member's_sign": {"agree": 2, "disagree": 0}, "on_each_pair's_order": {"agree": 1, "disagree": 0}, "mean_difference": 0.11, "mean_absolute_difference_as_percent_of_the_mean_size": 10.0, "mean_absolute_difference_in_changes_between_members_as_percent_of_their_mean_size": 57.1}, "ωB97M-V against r²SCAN+rVV10": {"on_each_member's_sign": {"agree": 2, "disagree": 0}, "on_each_pair's_order": {"agree": 1, "disagree": 0}, "mean_difference": 0.055, "mean_absolute_difference_as_percent_of_the_mean_size": 5.0, "mean_absolute_difference_in_changes_between_members_as_percent_of_their_mean_size": 42.9}, "RPBE against r²SCAN+rVV10": {"on_each_member's_sign": {"agree": 2, "disagree": 0}, "on_each_pair's_order": {"agree": 1, "disagree": 0}, "mean_difference": 0.55, "mean_absolute_difference_as_percent_of_the_mean_size": 50.2, "mean_absolute_difference_in_changes_between_members_as_percent_of_their_mean_size": 85.7}}}, {"quantity": "the reaction energy, in eV", "methods_and_checks": [{"for": ["H₂O"], "about": "Plane-wave PAW DFT on slabs in the DFT code, with no zero-point terms. A learned potential proposed the structures, r²SCAN+rVV10 converged them, and any other method is a single point on those. This sort of step missed our check against measurements. Against 4 measured apparent activation energies, of silanes with silica's OH and of water with Al–CH₃, with zero-point terms added, r²SCAN+rVV10 was off by 0.27 eV on average (31% of their mean size), and too low in 2. On the same structures the error was 0.26 eV (30%) in HSE06-D3(BJ), 0.28 eV (33%) in rev-vdW-DF2, 0.48 eV (56%) in RPBE. Of 5 differences over 0.3 eV between those cases, r²SCAN+rVV10 had the right sign in 3, and was off by 0.45 eV (55%) on average. One reference was measured in supercritical CO₂, and one is our slope through two measured rates. No barrier of a metal precursor, or on a nitride, was checked. As a rough test of energies, one molecule's ligand exchanges in r²SCAN+rVV10 released this share of a whole cycle's measured heat, which includes the film's condensation: 72% for Al₂O₃. RPBE has no dispersion term, so can put a state that dispersion binds, as it does a large adsorbed molecule, far too high. The methods' agreement is therefore also counted without it. A value “on a cluster” is a hybrid's on the slab, corrected to the named method on a cluster that is cut from it, and so isn't independent of that hybrid's."}, {"for": ["NH₃"], "about": "Plane-wave PAW DFT on slabs in the DFT code, with no zero-point terms. A learned potential proposed the structures, r²SCAN+rVV10 converged them, and any other method is a single point on those. This sort of step missed our check against measurements. Against 4 measured apparent activation energies, of silanes with silica's OH and of water with Al–CH₃, with zero-point terms added, r²SCAN+rVV10 was off by 0.27 eV on average (31% of their mean size), and too low in 2. On the same structures the error was 0.26 eV (30%) in HSE06-D3(BJ), 0.28 eV (33%) in rev-vdW-DF2, 0.48 eV (56%) in RPBE. Of 5 differences over 0.3 eV between those cases, r²SCAN+rVV10 had the right sign in 3, and was off by 0.45 eV (55%) on average. One reference was measured in supercritical CO₂, and one is our slope through two measured rates. No barrier of a metal precursor, or on a nitride, was checked. As a rough test of energies, one molecule's ligand exchanges in r²SCAN+rVV10 released this share of a whole cycle's measured heat, which includes the film's condensation: 72% for Al₂O₃. RPBE has no dispersion term, so can put a state that dispersion binds, as it does a large adsorbed molecule, far too high. The methods' agreement is therefore also counted without it."}], "members": [{"member": "H₂O", "note": "Its own record lists a doubt.", "r²SCAN+rVV10": -0.08, "CCSD(T) on a cluster": -0.11, "HSE06-D3(BJ)": -0.03, "rev-vdW-DF2": -0.21, "RPBE": -0.24, "ωB97M-V": -0.06}, {"member": "NH₃", "note": "Its own record lists a doubt.", "r²SCAN+rVV10": 1.11, "HSE06-D3(BJ)": 1.14, "rev-vdW-DF2": 0.98, "RPBE": 0.85, "ωB97M-V": 1.03}], "agreement": {"margin": 0.03, "all methods but CCSD(T) on a cluster and RPBE": {"on_each_member's_sign": {"agree": 1, "disagree": 0, "too_close_to_tell": 1}, "on_each_pair's_order": {"agree": 1, "disagree": 0}}, "all methods": {"on_each_member's_sign": {"agree": 1, "disagree": 0, "too_close_to_tell": 1}, "on_each_pair's_order": {"agree": 1, "disagree": 0}}, "HSE06-D3(BJ) against r²SCAN+rVV10": {"on_each_member's_sign": {"agree": 1, "disagree": 0, "too_close_to_tell": 1}, "on_each_pair's_order": {"agree": 1, "disagree": 0}, "mean_difference": 0.04, "mean_absolute_difference_as_percent_of_the_mean_size": 6.7, "mean_absolute_difference_in_changes_between_members_as_percent_of_their_mean_size": 1.7}, "rev-vdW-DF2 against r²SCAN+rVV10": {"on_each_member's_sign": {"agree": 2, "disagree": 0}, "on_each_pair's_order": {"agree": 1, "disagree": 0}, "mean_difference": -0.13, "mean_absolute_difference_as_percent_of_the_mean_size": 21.8, "mean_absolute_difference_in_changes_between_members_as_percent_of_their_mean_size": 0.0}, "ωB97M-V against r²SCAN+rVV10": {"on_each_member's_sign": {"agree": 2, "disagree": 0}, "on_each_pair's_order": {"agree": 1, "disagree": 0}, "mean_difference": -0.03, "mean_absolute_difference_as_percent_of_the_mean_size": 8.4, "mean_absolute_difference_in_changes_between_members_as_percent_of_their_mean_size": 8.4}, "RPBE against r²SCAN+rVV10": {"on_each_member's_sign": {"agree": 2, "disagree": 0}, "on_each_pair's_order": {"agree": 1, "disagree": 0}, "mean_difference": -0.21, "mean_absolute_difference_as_percent_of_the_mean_size": 35.3, "mean_absolute_difference_in_changes_between_members_as_percent_of_their_mean_size": 8.4}}}]}